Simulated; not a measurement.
{"formula": "Mn3SnO8", "space_group": "P2", "property": "Bader charges", "method": {"name": "r²SCAN+U (U = 1.7 eV on Mn), with Bader's analysis of the density", "program": "our DFT code", "known_error": "In our tests on over 100 crystals, our DFT code's and VASP's mean charges of an element differed by 0.01 e in the median, and by about 0.3 e at most, in perchlorates, where our DFT code's match a calculation with all the electrons."}, "notes": ["Sites are numbered by element in the order of the structure's list, and are given only where an element's atoms differ by 0.05 e or more.", "A Bader charge is not an oxidation state: in a salt it's usually smaller, and in an alloy it also counts how the atoms share the space.", "Our own script averages the atoms' charges, and gives any maximum of the density on a bond between two like atoms of a non-metal or metalloid to those atoms.", "The values leave out spin–orbit coupling.", "The remaining notes are on the crystal's structure and ground state.", "In our tests on oxides, the gap in r²SCAN with a U missed measured ones by 0.5 eV on average, and was about as often too wide as too narrow.", "r²SCAN+U can choose the wrong magnetic order, or give one to a crystal that really has none."], "values": {"mean_charges_e": {"Mn": 2.05, "Sn": 2.63, "O": -1.1}, "charges_of_unlike_sites_e": {"O1": -1.12, "O2": -1.03, "O3": -1.12, "O4": -1.12}, "mean_basin_volumes_Å3": {"Mn": 6.7, "Sn": 9.5, "O": 11.0}}, "structure": {"cell": {"a": 4.418, "b": 5.418, "c": 4.922, "beta": 91.23}, "sites": [["Mn", "1a", 0, 0, 0], ["Mn", "1b", 0, 0.7101, 0.5], ["Mn", "1c", 0.5, 0.5132, 0], ["Sn", "1d", 0.5, 0.1996, 0.5], ["O", "2e", 0.2144, 0.9637, 0.6804], ["O", "2e", 0.2388, 0.7527, 0.1767], ["O", "2e", 0.2601, 0.2527, 0.1504], ["O", "2e", 0.2636, 0.487, 0.6776]], "relaxed_in": "r²SCAN+U (U = 1.7 eV on Mn)", "starting_structure": "a calculated one from the Alexandria database"}, "ground_state": {"method": "r²SCAN+U", "program": "our DFT code", "energy_above_hull_meV_per_atom": 59, "magnetic_order": "antiferromagnetic"}, "run_times": {"this_property": ["Our DFT code, r²SCAN+U single point with Bader charges (24 atoms, 168 k-points, spin-polarised): 69 s on 16 vCPUs (AMD EPYC)."]}}